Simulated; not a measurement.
{"formula": "CeRh2O5", "space_group": "Pnma", "property": "refractive index and optical absorption", "method": {"name": "r²SCAN by independent particles, moved to HSE06's gap, without excitons, local fields, phonons or spin–orbit coupling", "program": "dft", "known_error": "In our tests on 54 crystals with direct gaps over 1.2 eV, it missed the refractive index measured below the gap by 3% on average, while Abbe numbers were about a quarter too high, and absorption near the edge was often only half the measured."}, "notes": ["The onsets share the error of HSE06's gap. In our three tests on gaps that end in an empty f level, HSE06 without spin–orbit coupling lay 0 to 1.1 eV above the measured optical gap.", "Coordinates of k are in the reciprocal axes of the conventional cell."], "caution": "Some of these results are doubtful; see the notes after them.", "values": {"refractive_index_at_long_wavelengths": 3.02, "electronic_permittivity": 9.11, "refractive_index_at_589_nm": 4.17, "refractive_index_at_589_nm_by_polarisation": {"along a": 4.12, "along b": 4.44, "along c": 3.93}, "birefringence_at_long_wavelengths": 0.083, "birefringence_at_589_nm": 0.512, "abbe_number": null, "onset_of_direct_absorption_at_1_per_μm_eV": 2.0, "onset_above_band_gap_eV": 0.04, "onset_of_direct_absorption_at_10_per_μm_eV": 2.11, "direct_absorption_at_589_nm_per_μm": 9.9, "efficiency_of_an_ideal_solar_cell_0.5_μm_thick_by_direct_absorption_percent": 22.5}, "structure": {"cell": {"a": 7.203, "b": 9.83, "c": 5.133}, "sites": [["Ce", "4c", 0.2367, 0.25, 0.2021], ["Rh", "8d", 0.0827, 0.5588, 0.2499], ["O", "4c", 0.3777, 0.25, 0.5829], ["O", "8d", 0.0167, 0.122, 0.4052], ["O", "8d", 0.1663, 0.0554, 0.9336]], "relaxed_in": "r²SCAN", "starting_structure": "a calculated one from the Materials Project"}, "ground_state": {"method": "r²SCAN", "program": "dft", "energy_above_hull_meV_per_atom": 0, "magnetic_order": "none"}, "notes_on_the_results": {"notes": ["Every transition is moved up by 1.18 eV, which makes the least direct gap 1.97 eV, as in HSE06. That is also its band gap, to within 0.02 eV.", "The transition across r²SCAN's least direct gap, at a point near k = (0, 0.25, 0.12), is forbidden or nearly so: its Kane energy 2|p|²/m is under 0.01 eV. No transition at that point up to 3.0 eV higher has a mean Kane energy of 1 eV.", "The polarisations' onsets lie close together: their spread, from where one reaches 1 per μm to where all do, is 0.02 eV.", "Up to 9 eV, the mean ε₂, smoothed by 0.1 eV, has peaks of 9.3 at 2.9 eV, 6.9 at 4.8 eV and 8.5 at 6.9 eV.", "Light of 589 nm lies above the direct gap, so the index there is the real part of a complex one, which we haven't tested and which can change fast with the wavelength. The mean index doesn't rise from 656 nm to 486, where it is 3.62 and 3.52, so it has no Abbe number.", "Sunlight (AM1.5G) offers 15.6 mA/cm² above the band gap of 1.96 eV, of which a film 500 nm thick on a mirror, with no reflection at its front, absorbs 14.7. With only the radiative loss of a perfect absorber with that gap, a film's efficiency would be 22.5%. That is as uncertain as the absorption near the edge.", "The shift exceeds the gap that it corrects, so the strength of the absorption near the edge is uncertain. r²SCAN misplaces the f levels of Ce, so the transitions from or to them are unreliable.", "Spin–orbit coupling, which is left out, narrows the least direct gap by 0.14 eV, and may move the onsets by as much.", "The remaining notes are on the crystal's structure and ground state.", "In our tests on compounds of Rh, Ir, Pd, Pt or Au with oxygen or a halogen, so narrow a gap in r²SCAN was typically 45 to 65% narrower than HSE06's, which may itself be too wide."]}, "run_times": {"this_property": ["HSE06 single point with band energies (32 atoms, 54 k-points, bands at 8 k-points): 10 min on 16 vCPUs (AMD EPYC).", "r²SCAN single point with independent-particle optics (32 atoms, 96 k-points, 48-point k-mesh for the optics, 324 bands, k·p interpolation between the k-points): 60 s on 16 vCPUs (AMD EPYC).", "r²SCAN single point with independent-particle optics (32 atoms, 96 k-points, 1 k-point for the optics, 128 empty bands): 41 s on 16 vCPUs (AMD EPYC).", "Together these used 3.2 vCPU-hours."]}}